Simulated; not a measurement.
{"formula": "Mn2AgZn9", "space_group": "P4/mmm", "property": "magnetic ground state among collinear orders", "method": {"name": "r²SCAN", "program": "dft", "known_error": "On metals of V to Ni other than oxides and halides in our tests, it told rightly whether a magnet has a net moment or is an antiferromagnet in 82 of 96, made strong magnets' net moments 14% too large on average, and gave moments to 13 of 22 that have no magnetic order. Its competing phases and elements may have used any of our builds. Put on one zero, their energies agreed within 0.13 meV per atom in nine of ten, but about one magnetic run in fifty ended in another state."}, "notes": ["The moments are spins alone, and a site's is that within a sphere whose radius is about 0.4 of its atom's shortest bond.", "Plain r²SCAN's moments in the antiferromagnetic metals that we tested were about right where the measured ones are large, but 1 to 2 μB too high where those are about 2 μB or less. Plain r²SCAN also gives moments, small or large, to many metals that have no magnetic order."], "caution": "Some of these results are doubtful; see the notes after them.", "values": {"magnetic_order": "antiferromagnetic", "kind_of_order_is_decided_in_this_method": true, "net_moment_μB_per_formula_unit": 0.0, "site_moments_μB": {"Mn": [3.58, -3.58]}, "list_of_orders": [{"order": "the ground state's order (spins opposed in none of the Mn–Mn pairs at 3.66 Å, all at 3.91 Å and none at 7.49 Å)", "energy_meV_per_magnetic_atom": -9.4}, {"order": "spins opposed in all of the Mn–Mn pairs at 3.66 Å, none at 3.91 Å and none at 7.49 Å", "energy_meV_per_magnetic_atom": -3.3}, {"order": "parallel spins", "energy_meV_per_magnetic_atom": 0}, {"order": "spins opposed in none of the Mn–Mn pairs at 3.66 Å, all at 3.91 Å and all at 7.49 Å", "energy_meV_per_magnetic_atom": 11.6}]}, "structure": {"cell": {"a": 3.849, "c": 11.517}, "sites": [["Mn", "2g", 0, 0, 0.3388], ["Ag", "1a", 0, 0, 0], ["Zn", "1c", 0.5, 0.5, 0], ["Zn", "2e", 0, 0.5, 0.5], ["Zn", "2h", 0.5, 0.5, 0.3306], ["Zn", "4i", 0, 0.5, 0.1735]], "relaxed_in": "r²SCAN", "starting_structure": "a calculated one from the Alexandria database"}, "ground_state": {"method": "r²SCAN", "program": "dft", "energy_above_hull_meV_per_atom": 15}, "notes_on_the_results": {"notes": ["By their coarse meshes of k-points, the list's energies can be several meV off.", "Spins are parallel out to 3.71 Å, and opposed in all of the Mn–Mn pairs at 3.85 Å and in all at 5.35 Å. The spins form alternating (110) layers, 2.7 Å apart.", "This is the lowest state found from 12 collinear starts. The list's distances and energies, per Mn, are from rougher runs with fewer k-points, on the structure relaxed from parallel spins. With the two compared states relaxed and with the full k-points, this state lies 20 meV per Mn below parallel spins. The list leaves out further states, from +15.2 up.", "This order ends lower than in the list, after a relaxation that strains the crystal by up to 3.3%."]}}